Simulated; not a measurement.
{"property": "binding of a point defect to a dislocation", "host": "SiC", "host_structure": "4H", "dislocation": "threading edge (a-type) dislocation", "burgers_vector": "1/3⟨11-20⟩, 3.08 Å long", "line": "[0001]", "glide_plane": "{1-100}", "form": "a bonding from a further search", "defect": "Cl in place of C", "series": ["Substitutes for C, and its vacancy, at the threading edge (a-type) dislocation in 4H-SiC, by defect", "Cl in place of C at the dislocations of 4H-SiC, by dislocation"], "definition": "The defect's energy in the perfect crystal less that at its best place found at the core, each over the same cell without it, so that a positive value means attraction. The defect is defined by the atoms added and removed, and may take any shape. The main value has the Fermi level at the middle of each method's own gap, and on each side the charge that HSE06 makes stable there, among those found. The cores' own bands keep their filling.", "cell": "A periodic cell of 480 atoms, 10.1 Å long along the line, has two straight dislocations of opposite sign. Each lies 14 Å from the nearest other, and the cell was strained to cancel its mean stress, except along the line. One dislocation takes the defect.", "method": "Plane-wave PAW DFT in our DFT code, at 0 K, with no vibrations or spin–orbit coupling. Every run has a cutoff of 330 eV (the middle of its fade, and below the program's default for many elements) and Gaussian smearing of 0.01 eV. r²SCAN relaxed the structures, at its own lattice. The values in HSE06 and a dielectric-dependent r²SCAN hybrid (15.1% exact exchange, which is 1/ε∞ in r²SCAN) are single points on those. Each supercell's energy follows our DFT code's search for lower electronic states, magnetic ones included. The reference is a perfect supercell of 480 atoms with the same length along the line. Forces are under 0.02 eV/Å, at the k-point (¼, ¼, ¼). Charged cells have Kumagai and Oba's correction, with r²SCAN's static permittivity (a mean of 10.0), and the two cells are aligned by the potential at the atoms farthest from the cores. A charge counts only where our own test finds its carriers bound to the defect, and not spread through the cell or along a core. A carrier that only a hybrid's own relaxation would trap is missed.", "search": "At the core the learned potential PET-MAD made 75 relaxations, from unlike sites and from random leaps. At each charge of the main search another learned potential relaxed 55 starts. DFT relaxed 15 structures: the lowest of those and some sites picked for their strain or bonding, and at other charges its own lowest and some with a bond opened. The perfect crystal was searched likewise, with 12 in DFT.", "known_errors": "This kind of calculation missed its small check against measurements. In Si, r²SCAN binds neutral O 44% and neutral B 90% more strongly than measured, and neutral Au 53% more weakly, though measurements average over sites. A weaker check of sites, mostly against images of nitride alloys, passed with 9 of 10: in eight cases in GaN, AlN and diamond (four from one experiment) r²SCAN puts the solute on the observed side of the core, as its size alone would, and in GaN it picks the dislocation that gathers more Al, but not the one that gathers more Mg. Binding energies in other hosts, and the charge levels, are unchecked. In 15 repeats, a cell with 1.8 times the atoms changed r²SCAN's binding by 0.025 eV (3%) on average, and by up to 0.08 eV (20%) for a charged dopant in GaAs. In 5, a longer line changed it by 0.016 eV (1%) on average. In 29 random cases, two searches from different seeds, one twice as wide and neither with exchanges of atoms, gave main values within 0.05 eV in 25. For a vacancy and an interstitial in SiC they differed by 0.6 and 0.7 eV (19 and 66%). In 6 cases the energy at some charge differed by over 0.1 eV, so the other charges and the levels are less sure. On 67 bindings in 14 semiconductors, r²SCAN in VASP differed by 0.024 eV (2%) on average, and at most by 0.18 eV (43%), for Cu in InP. That leaves out five in which VASP ended in another spin state, and those in which it gave no value. In 58 tests of r²SCAN, PBEsol and RPBE on small cells, these settings gave forces within 0.5% of those at 600 eV with the default cores.", "doubts": ["Some of these results are doubtful; see the notes after them."], "charge": {"at_the_core": 1, "in_the_perfect_crystal": 3}, "binding_energy_eV": {"r²SCAN": 6.16, "HSE06": 5.92, "dielectric-dependent r²SCAN hybrid": 6.12}, "agreement": "All find attraction. They span 0.24 eV, or 4% of their mean size.", "by_charge": {"+3": {"r²SCAN at the core": "not calculated", "r²SCAN in the perfect crystal": "4 Si at 2.29–2.30 Å, 0.0 μB"}, "+2": {"r²SCAN at the core": "3 Si at 2.21–2.75 Å, 1.0 μB", "r²SCAN in the perfect crystal": "4 Si at 2.26–2.52 Å, 1.0 μB", "binding_eV": {"r²SCAN": 5.58, "HSE06": 5.62}}, "+1": {"r²SCAN at the core": "3 Si + 1 C at 2.21–2.76 Å, 0.0 μB", "r²SCAN in the perfect crystal": "4 Si at 2.25–2.62 Å, 0.0 μB", "binding_eV": {"r²SCAN": 6.76, "HSE06": 6.88}}, "0": {"r²SCAN at the core": "3 Si + 1 C at 2.26–2.74 Å, 1.0 μB, but not stable while the clean core is neutral, so the core itself may hold these carriers", "r²SCAN in the perfect crystal": "4 Si at 2.18–2.48 Å, 1.0 μB"}, "−1": {"r²SCAN at the core": "3 Si at 2.23–2.53 Å, 0.0 μB, but not stable while the clean core is neutral, so the core itself may hold these carriers", "r²SCAN in the perfect crystal": "4 Si at 2.19–2.64 Å, 0.0 μB"}, "−3": {"r²SCAN at the core": "changes the other dislocation's bonds, probably by passing carriers to it", "r²SCAN in the perfect crystal": "not calculated"}}, "charge_levels": {"about": "Transitions between the charges that count, in eV above the perfect crystal's valence edge, so with no shallow, hydrogen-like ones. HSE06 has only the charges that r²SCAN makes stable in or near its gap, at the core or in the crystal. The core's are given only within the window in which the clean core stays neutral, as judged by the clean array's bands and by opening or forming a bond to trap two carriers, with like trials of one. Here it's narrowed by a deeper trap, which separate runs found by relaxing a guest's charged form without the guest.", "r²SCAN": {"crystal's_gap": 2.61, "in_the_perfect_crystal": {"+3/+2": 1.36, "+2/+1": 1.85, "+1/0": 2.0, "0/−1": 2.46}, "window": [0.69, 1.22], "at_the_core": "none found", "binding_eV_with_the_Fermi_level_at_the_window's_ends": [4.93, 5.99]}, "HSE06": {"crystal's_gap": 3.14, "in_the_perfect_crystal": {"+3/+2": 1.83, "+2/+1": 2.27, "+1/0": 2.54, "0/−1": 2.8}, "window": [0.97, 1.71], "at_the_core": {"+2/+1": 1.01}, "binding_eV_with_the_Fermi_level_at_the_window's_ends": [4.76, 6.2]}}, "by_place": {"about": "r²SCAN's binding at each unlike place that it relaxed, with the charge +1 there and in the perfect crystal. It leaves out 1 where the defect didn't hold that charge or the other dislocation changed, which may be lower. The crystal has hexagonal and cubic sites, and the reference is the lower, so a place of the other sort includes their difference.", "columns": ["x from the core's middle (Å)", "y", "the clean site's volume (% over the crystal's)", "nearest atoms", "binding (eV)"], "rows": [[0.6, -0.8, 35.0, "3 Si + 1 C at 2.21–2.76 Å", 6.76], [-0.3, -0.7, 35.0, "3 Si at 2.17–2.55 Å", 5.89], [0.3, 1.7, 17.8, "3 Si at 2.13–2.39 Å", 5.6], [-0.4, 1.0, -4.9, "2 Si + 1 C at 2.12–2.29 Å", 3.4], [0.4, 3.8, -10.8, "4 Si at 2.13–2.28 Å", 1.43]]}, "structures_in_r²SCAN": {"about": "Of the main states. Atoms are given in Å from the guest, with z along the line, and at the core y normal to {1-100}. The crystal's nearest neighbours are 1.89 Å apart. A Löwdin charge depends on its basis, and suits only a comparison of the two places.", "clean_core": {"period_ang": 10.08, "in_10.08_ang_of_line": {"rings_of_3_4_5_or_7_atoms": {"4": 1, "5": 2, "7": 2}, "atoms_without_their_four_usual_neighbours": {"C bonded to 1 C and 3 Si": 2, "C bonded to 3 Si": 3, "Si bonded to 3 C": 3, "Si bonded to 3 C and 1 Si": 2}}, "shortest_and_longest_bonds_ang": {"Si–C": [1.74, 2.07], "Si–Si": [2.21, 2.21], "C–C": [1.63, 1.63]}, "least_and_greatest_bond_angle_deg": [81, 135]}, "at_the_core": {"ang_from_the_core's_middle": 1.1, "side": "away from the extra half-plane (stretched)", "clean_site's_Voronoi_volume_percent_over_the_crystal's": 35.0, "clean_site's_neighbours": {"Si": 3}, "electron's_potential_energy_at_the_clean_site_over_the_far_atoms'_eV": 0.42, "nearest_atoms": "3 Si + 1 C at 2.21–2.76 Å", "ang_off_its_site": 0.56, "host_atoms_that_moved_over_0.3_bonds": 1, "Lowdin_charge_e": 0.04, "moment_added_to_the_cell_muB": 0.0, "charge_correction_eV": 0.08, "atoms": ["Cl 0.00 0.00 0.00", "Si -0.14 -2.13 0.60", "Si 0.23 0.29 -2.29", "Si 2.42 0.98 0.61", "C -0.30 2.74 -0.14", "C -0.16 -1.80 2.43", "Si -2.83 1.04 0.55", "C -0.09 -1.71 -2.64", "C 1.49 -2.82 -0.09", "C 2.11 0.78 2.39", "C -1.78 -2.78 -0.09", "Si -0.29 2.67 -1.95"]}, "in_the_perfect_crystal": {"nearest_atoms": "4 Si at 2.29–2.30 Å", "ang_off_its_site": 0.01, "host_atoms_that_moved_over_0.3_bonds": 0, "Lowdin_charge_e": 0.14, "moment_added_to_the_cell_muB": 0.0, "charge_correction_eV": 0.74, "atoms": ["Cl 0.00 0.00 0.00", "Si 0.00 0.00 -2.29", "Si 1.88 -1.08 0.76", "Si -1.88 -1.08 0.76", "Si 0.00 2.17 0.76", "C 1.55 -2.69 0.00", "C -1.55 -2.69 0.00", "C 3.11 0.00 0.00", "C 1.55 -0.90 2.54", "C -3.11 0.00 0.00", "C -1.55 -0.90 2.54", "C 1.56 2.69 0.00", "C -1.56 2.69 0.00", "C 0.00 1.79 2.54", "C 1.56 -0.90 -2.55", "C -1.56 -0.90 -2.55", "C 0.00 1.80 -2.55"]}}, "notes_on_the_results": {"doubts": ["In r²SCAN the clean cell would itself take up charge at that Fermi level, so the neutral line isn't the true reference there.", "The cell's two cores are bonded differently, and the defect's has more dangling bonds than the other, so a better rebuilt core would probably bind less."]}, "run_times": ["r²SCAN relaxation of the host alone in the dipole's cell, with a search for lower electronic states, in our DFT code (480 atoms): 604 s on 16 vCPUs (AMD EPYC).", "a search of a defect's sites and shapes, with the learned potential PET-MAD, 2 runs (480 atoms): 164 to 240 s each on 16 vCPUs (Intel Xeon).", "r²SCAN relaxation of the defect in the dipole's cell, with a search for lower electronic states, in our DFT code, 15 runs (480 atoms): 17 to 56 s each on one H100.", "relaxations with a learned potential, and not DFT, 11 runs (480 atoms): 6 to 15 s each on one shared H100.", "r²SCAN relaxation of the host after the guest has left, in the dipole's cell, with a search for lower electronic states, in our DFT code, 5 runs (480 atoms): 25 to 36 s each on one H100.", "HSE06 single point of the defect in the dipole's cell, with a search for lower electronic states, in our DFT code, 3 runs (480 atoms): 24 s each on one H100.", "HSE06 single point of the host alone in the dipole's cell, with a search for lower electronic states, in our DFT code (480 atoms): 24 s on one H200.", "r²SCAN relaxation of carriers that the clean core traps, in the dipole's cell, with a search for lower electronic states, in our DFT code, 13 runs (480 atoms): 650 to 3,974 s each on 16 vCPUs (AMD EPYC, Intel Xeon).", "HSE06 single point of carriers that the clean core traps, in the dipole's cell, with a search for lower electronic states, in our DFT code, 2 runs (480 atoms): 26 to 27 s each on one H200.", "HSE06 single point of carriers that the clean core traps, in the dipole's cell, with a search for lower electronic states, in our DFT code, 4 runs (480 atoms): 965 to 1,802 s each on 16 vCPUs (AMD EPYC, AMD EPYC 9755, Intel Xeon).", "r²SCAN relaxation of the host after the guest has left, in the dipole's cell, with a search for lower electronic states, in our DFT code (480 atoms): 831 s on 16 vCPUs (Intel Xeon).", "dielectric-dependent r²SCAN hybrid single point of the defect in the dipole's cell, with a search for lower electronic states, in our DFT code (480 atoms): 31 s on one H100.", "dielectric-dependent r²SCAN hybrid single point of the host alone in the dipole's cell, with a search for lower electronic states, in our DFT code (480 atoms): 31 s on one H200.", "r²SCAN relaxation of the host alone in the perfect supercell, with a search for lower electronic states, in our DFT code (480 atoms): 204 s on 16 vCPUs (AMD EPYC).", "r²SCAN relaxation of the defect in the perfect supercell, with a search for lower electronic states, in our DFT code, 12 runs (480 atoms): 15 to 56 s each on one H100.", "HSE06 single point of the defect in the perfect supercell, with a search for lower electronic states, in our DFT code, 5 runs (480 atoms): 24 to 28 s each on one H100.", "HSE06 single point of the host alone in the perfect supercell, with a search for lower electronic states, in our DFT code (480 atoms): 27 s on one H100.", "dielectric-dependent r²SCAN hybrid single point of the defect in the perfect supercell, with a search for lower electronic states, in our DFT code (480 atoms): 29 s on one H100.", "dielectric-dependent r²SCAN hybrid single point of the host alone in the perfect supercell, with a search for lower electronic states, in our DFT code (480 atoms): 33 s on one H100."]}